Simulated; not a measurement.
{"formula": "Ba2VO3(PO4)", "space_group": "Cm", "property": "spin–orbit splittings at the band edges", "method": {"name": "r²SCAN with spin–orbit coupling", "program": "dft", "known_error": "In our tests on 11 semiconductors with no atom heavier than tellurium, r²SCAN's split-off energies were typically 5% under the measured ones (in Carrier and Wei, arXiv:cond-mat/0403409), while its gaps are usually too narrow, and its spin splittings have had only one test against measurement (Sakano et al., arXiv:1205.3005)."}, "notes": ["The bands, and so the gap, were made self-consistent with spin–orbit coupling, with no atom moved.", "Coordinates of k are in the reciprocal axes of the conventional cell.", "The remaining notes are on the crystal's structure and ground state.", "In our tests on thirteen oxides of pentavalent V, the gap in r²SCAN was from 13% narrower than the measured one to 30% wider, and more often wider."], "caution": "The crystal's structure or ground state is in some doubt; see the notes after the results.", "values": {"r²SCAN_gap_without_the_coupling_eV": 3.66, "r²SCAN_gap_with_the_coupling_eV": 3.66, "valence_top_at": "zone-boundary point k = (0, 0, 0.5)", "conduction_bottom_at": "Γ", "valence_spin_splitting_meV": 0, "valence_spin_splitting_coefficient_α_eV_Å": "under 0.05", "conduction_spin_splitting_meV": 0, "conduction_spin_splitting_coefficient_α_eV_Å": "under 0.05"}, "structure": {"cell": {"a": 7.762, "b": 10.134, "c": 4.956, "beta": 99.31}, "sites": [["Ba", "4b", 0, 0.2009, 0], ["V", "2a", 0.306, 0, 0.5603], ["P", "2a", 0.7226, 0, 0.4216], ["O", "2a", 0.1748, 0, 0.257], ["O", "2a", 0.5332, 0, 0.5114], ["O", "2a", 0.8559, 0, 0.6836], ["O", "4b", 0.2658, 0.1368, 0.7326], ["O", "4b", 0.2342, 0.3746, 0.2533]], "relaxed_in": "r²SCAN", "starting_structure": "a calculated one from the Open Quantum Materials Database"}, "ground_state": {"method": "r²SCAN", "program": "dft", "energy_above_hull_meV_per_atom": 74, "magnetic_order": "none"}, "notes_on_the_results": {"notes": ["Without the coupling, neither edge is a threefold level that lies clear of the other bands, so no split-off energy is given.", "Spins at the valence edge: the band's two branches lie within 1 meV of each other. Near the zone-boundary point k = (0, 0, 0.5) they have no splitting that is linear in k, or one with a coefficient under 0.05 eV Å. The fit gives about 0.024, which is too small to be resolved here.", "Spins at the conduction edge: the band's two branches lie within 1 meV of each other. Near Γ they have no splitting that is linear in k, or one with a coefficient under 0.05 eV Å. The fit gives about 0.009, which is too small to be resolved here.", "The remaining notes are on the crystal's structure and ground state.", "The crystal's relaxation moved far from the starting structure."]}, "run_times": {"this_property": ["r²SCAN+SOC single point with band energies (11 atoms, 48 k-points, with a search for the band edges over many further k-points): 24 s on 16 vCPUs (AMD EPYC)."]}}